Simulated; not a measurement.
{"formula": "Te", "space_group": "R-3m", "property": "relaxed structure and formation energy", "method": {"name": "r²SCAN+rVV10", "program": "dft", "known_error": "On layered crystals in our tests, it missed measured formation enthalpies by 0.08 eV per atom and volumes by 1.9% on average. Its competing phases and elements may have used any of our builds. Put on one zero, their energies agreed within 0.13 meV per atom in nine of ten, but about one magnetic run in fifty ended in another state."}, "notes": ["A learned potential took the relaxation's first steps, and DFT finished it. No distortion of lower symmetry was looked for, except any that an order of spins or orbitals brings, so the crystal may be unstable against one.", "The values with spin–orbit coupling rest on a further run, with no atom moved. All the others leave it out.", "The hull is built from a list of measured and predicted phases of these elements, in the same method. Most of those were relaxed by a learned potential and then loosely by DFT, which in a few left the potential's cell as it was.", "A label such as Te1 counts that element's sites, in the structure's order.", "The formation energy is relative to trigonal Te.", "Its two gaps alone don't show whether spin–orbit coupling has inverted the bands.", "With spin–orbit coupling a gap in r²SCAN+rVV10 is usually too narrow, unless the bands are inverted, so it needn't be nearer the real one than the gap without."], "caution": "Some of these results are doubtful; see the notes after them.", "values": {"formation_energy_eV_per_atom": 0.086, "energy_above_hull_meV_per_atom": 88, "cohesive_energy_eV_per_atom": 2.42, "band_gap_eV": 0.33, "gap_is_direct": true, "least_direct_gap_eV": 0.33, "density_g_per_cm3": 6.2, "volume_Å3_per_atom": 34.19, "magnetic_order": "none", "formation_energy_with_spin_orbit_eV_per_atom": 0.092, "band_gap_with_spin_orbit_eV": 0.07, "least_direct_gap_with_spin_orbit_eV": 0.07, "dimensions_of_bonding": 2, "is_polar": false, "nearest_neighbours_Å": {"Te–Te": 3.03}, "neighbours": {"Te1": "6 Te at 3.03 Å", "Te2": "3 Te at 3.03 Å"}}, "measured": ["Measured on Te (trigonal): band gap 0.33 eV (thermal gap).", "Measured on Te (hexagonal, P3121): band gap 0.34 eV.", "Measured on Te (helical chains): band gap 0.33 eV.", "Measured on Te (P3121): band gap 0.32 eV (298 K).", "Measured on Te (hexagonal, P3121): band gap 0.33 eV.", "Measured on Te (P3121): band gap 0.33 eV (298 K).", "Measured on Te (P3121): cohesive energy 47.6 kcal/mol.", "Measured on Te (P3121): cohesive energy 196.6 kJ/mol (sublimation enthalpy to atoms).", "Measured on Te (P3121): cohesive energy 47 kcal/mol.", "Measured on Te (hexagonal-rhombohedral, P3121): density 6.24 g/cm³ (293 K).", "Measured on Te (hexagonal-rhombohedral, metallic, P3121): density 6.24 g/cm³.", "Measured on Te (amorphous): formation enthalpy 2.7 kcal/mol (298 K, amorphous precipitate).", "Measured on Te (amorphous): formation enthalpy 2.7 kcal/mol (298 K).", "Measured on Te (amorphous): formation enthalpy 2.7 kcal/mol (298 K, relative to crystalline Te).", "Measured on Te (P3121): volume 33.99 Å³/atom (diffraction).", "Measured on Te (P3121): volume 34.00 Å³/atom (diffraction).", "Measured on Te (P3121): volume 33.94 Å³/atom (diffraction)."], "structure": {"cell": {"a": 4.192, "c": 20.224}, "sites": [["Te", "3a", 0, 0, 0], ["Te", "6c", 0, 0, 0.2428]], "relaxed_in": "r²SCAN+rVV10", "before_relaxation": {"source": "a calculated one from the Open Quantum Materials Database", "space_group": "R-3m", "cell": {"a": 4.223, "c": 20.803}, "sites": [["Te", "3a", 0, 0, 0], ["Te", "6c", 0, 0, 0.2451]]}}, "notes_on_the_results": {"notes": ["With a gap as narrow as this crystal's, r²SCAN+rVV10 can put the wrong valley lowest, as it does in Ge.", "The strongest bonds, judged by their lengths, form layers, and the shortest contact between those is Te–Te at 3.92 Å.", "The crystal lies 88 meV per atom above another structure of this formula, a measured one (COD 9008580) in space group P3_221, whose strongest bonds, judged by their lengths, form chains. That structure has a formation energy of −0.002 eV per atom and 34.4 Å³ per atom, and is listed with 3 atoms in its primitive cell. On its own mesh of k-points, that structure's gap is 0.7 eV in r²SCAN+rVV10 (a full calculation, which looks between those k-points, may find it up to 1 eV narrower, or closed).", "No moments survive from a start with parallel spins.", "The band gap is direct, at the zone-boundary point k = (0, 0, 1.5). Here k is in the reciprocal axes of the conventional cell.", "In r²SCAN+rVV10, a gap as narrow as this crystal's is often half the real one, or less."]}, "run_times": {"relaxation_and_ground_state": ["The learned potential PET-MAD, first guess at the structure, which DFT may not use (3 atoms): 10 s on 4 vCPUs (AMD EPYC).", "r²SCAN+rVV10 single point, 2 runs (3 atoms, 108 k-points): 5 s and 7 s (spin-polarised) on 4 vCPUs (AMD EPYC).", "r²SCAN+rVV10 relaxation, 2 runs (3 atoms): 10 s (196 k-points, 7 steps) and 12 s (392 k-points, 6 steps) on 4 vCPUs (AMD EPYC).", "r²SCAN+rVV10 single point with band energies, 4 runs (3 atoms, 256 k-points): from 5 s (bands at 150 k-points) to 8 s (bands at 47 k-points) on 4 vCPUs (AMD EPYC), summing to 26 s.", "r²SCAN+rVV10+SOC single point with band energies (3 atoms, 108 k-points, bands at 10 k-points): 5 s on 4 vCPUs (AMD EPYC).", "r²SCAN+rVV10+SOC single point with band energies (3 atoms, 108 k-points, with a search for the band edges over many further k-points): 4 s on 16 vCPUs (AMD EPYC).", "Together these used 6.1 vCPU-minutes."]}}